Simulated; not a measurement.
{"layers_of": "CoCp", "formula": "CoC5H5", "series": "Only the coverage changes.", "abbreviations": {"Cp": "cyclopentadienyl, C5H5"}, "face": "CoSi(100)", "about": "Part of a network of reactions for the thermal atomic layer deposition of CoSi on itself. The slab was cut from the crystal at rev-vdW-DF2's lattice (a = 4.419 Å), and is 7.5 Å thick, with its lowest 50% of atoms held and Co and Si outermost. In rev-vdW-DF2 it had the lowest surface energy, by only 1 to 3%, of 29 endings of 6 low-index faces that aren't polar, each in its smallest cell, at chemical potentials midway between those of the film's equilibria with its two neighbouring solids. In rev-vdW-DF2's tests of this slab with Cl, CO and an adatom, a finer k-mesh than the energies' moved an energy of adsorption by up to 0.008 eV (0.5%), a wider cell (where the site was the same) by 0.005 eV (0.3%), and more held layers by 0.01 eV (0.7%), where the percentages are of those energies' mean size. The clean slab has no moment in rev-vdW-DF2, but r²SCAN+rVV10 has a magnetic state that is 20 meV an atom lower, which isn't used.", "method": "Plane-wave PAW DFT in our DFT code. rev-vdW-DF2 made the structures and vibrations, from starts that learned potentials proposed, and r²SCAN+rVV10, optB88-vdW and RPBE are single points on those structures. optB88-vdW is close kin to rev-vdW-DF2, so their agreement shows little. RPBE has no dispersion, so it binds large fragments too weakly, to the slab and to each other. A star marks what is adsorbed. Energies are electronic, with no zero-point energy unless they say so. PET-MAD ran with D3 dispersion. The slab is Co48Si48, with its lowest 48 atoms held, in a cell of 1.17 nm² by 25 Å, with a dipole correction. Its k-mesh is 2×2 shifted for structures and 3×3 for energies, which are extrapolated from a Gaussian smearing of 0.2 eV. Each energy had a search for lower electronic states. rev-vdW-DF2's also tested for a magnet, and the other methods have spin only where it found one. Each layer is the lowest that was found with every copy whole and touching the slab, and with no atom of the slab over about 1.8 Å from its site. It has to repeat with the cell, so an order that doesn't fit is missed. Copies may not come within bonding distance, of about 1.25 single bonds, except by metal, Si or B atoms, or as bare P. Nothing here tests a layer against breaking up, or against a compound of the film. The cell holds only a few copies, and some counts can't pack evenly in it. So where the binding jumps, and by how much, depends on the cell as well as on the ligand. ", "known_errors": ["Against 9 binding energies of H, O and small molecules on Ru, Rh and Ir, derived from measurements, the mean absolute error was 0.33 eV (29% of the mean size) in rev-vdW-DF2, 0.49 (43%) in r²SCAN+rVV10, 0.33 (29%) in optB88-vdW and 0.29 (25%) in RPBE. In rev-vdW-DF2, all of them were too strong. RPBE's error is mostly that of NH₃ and two alkanes, which it binds too weakly or not at all. In rev-vdW-DF2, 7 differences between them of over 0.2 eV (0.61 on average) were 25% off, and 100% had the right sign. So rev-vdW-DF2 missed our pass mark (0.2 eV and 25%, with differences under 50% off and 85% right in sign). Trends between faces are barely tested. No measured case had a halogen, a precursor or a large ligand, or was on Mo or a compound.", "Against the 7 densest layers seen in vacuum on Ru and Rh, the mean absolute error was 0.10 of a layer (17% of the mean size) in rev-vdW-DF2, 0.14 (23%) in r²SCAN+rVV10, 0.10 (17%) in optB88-vdW and 0.08 (14%) in RPBE. Ours end where one more molecule binds by under 30 kT, partly at assumed temperatures, and Cl's and Br's were 56% and 31% too dense in rev-vdW-DF2, though slow sticking may limit the measured ones. Against 2 measured falls of binding with coverage on Ru, the mean absolute error was 0.18 eV (41% of the mean size) in rev-vdW-DF2, 0.15 (34%) in r²SCAN+rVV10, 0.18 (40%) in optB88-vdW and 0.07 (16%) in RPBE. So rev-vdW-DF2 met our pass mark (20% in the layers, and 0.2 eV and 50% in the falls). No measured case was of a large ligand, or on Mo or a compound.", "For 42 random fragments and faces, a search twice as long from another seed differed by 0.010 eV a copy on average over 216 counts (4% of their mean change with coverage), and 0.24 at worst, where no atom of the slab had moved by over 0.8 Å. Where one had, it was 0.037 eV a copy on average over 69 counts (11% of their mean change with coverage), and 0.23 at worst.", "In 54 random cases with no spin in the narrower cells, VASP's r²SCAN+rVV10 gave the changes in a copy's mean energy with coverage within 0.011 eV of this program's on average (2.4% of their mean size), and 0.05 eV at worst."], "search": "At each count the learned potential PET-MAD began 64 to 96 relaxations, of ordered and random arrangements and of changes to the lowest. Another learned potential also ranked the lowest, with short anneals. DFT relaxed up to 5 of each count, and a lower one may exist.", "reaction": "Co(solid) + 5 CH4(g) → Co(Cp)* + 7.5 H2(g)", "how_to_read": "A further copy's energy is the mean for those added since the row before. Structures have z from the clean slab's highest atom, and leave out H. Distances between copies leave out H.", "clean_face_in_rev-vdW-DF2": {"sides_Å": [[12.5, 0.0], [-3.12, 9.37]], "repeats_of_its_smallest_cell": 6, "work_function_eV": 4.79, "highest_atoms_Å": "Si 7.82 3.70 -2.17; Si 10.94 0.57 -2.17; Si 1.57 3.70 -2.17; Si 4.69 0.57 -2.17; Si 4.69 6.82 -2.17; Si -1.56 6.82 -2.17; Co 5.61 4.66 -2.16; Co 8.74 1.54 -2.16; Co -0.64 4.66 -2.16; Co 2.48 1.54 -2.16; Co 2.48 7.79 -2.16; Co 8.73 7.79 -2.16; Co 4.73 2.49 -0.87; Co 4.74 8.74 -0.87; Co 10.98 2.49 -0.86; Co -1.52 8.74 -0.87; Co 1.61 5.62 -0.87; Co 7.86 5.61 -0.87; Si 6.86 1.55 -0.64; Si 6.86 7.79 -0.64; Si 0.61 1.55 -0.64; Si 0.61 7.80 -0.64; Si 3.73 4.67 -0.64; Si 9.98 4.67 -0.64; Si 6.35 4.07 0.00; Si 9.47 0.95 0.00; Si 0.10 4.08 0.00; Si 3.22 0.95 0.00; Si 3.22 7.20 0.00; Si 9.47 7.20 0.00; Co 8.46 3.07 -0.07; Co 8.46 9.32 -0.07; Co 2.21 3.08 -0.07; Co 2.21 9.33 -0.07; Co 5.34 6.20 -0.07; Co -0.91 6.20 -0.07"}, "layers": [{"copies": 1, "per_nm²": 0.9, "each_further_copy_eV": {"rev-vdW-DF2": 4.28, "r²SCAN+rVV10": 5.01, "optB88-vdW": 4.29, "RPBE": 5.66, "range": "1.38 eV, 29% of their mean size (0.73 eV without RPBE)", "signs": "agree"}, "in_rev-vdW-DF2": {"copies_by_their_bonds": {"Co to 3 Co and 2 Si": 1}, "bonds_to_the_slab_Å": {"Co–Co": "2.60 to 2.75", "Co–Si": "2.21 to 2.22"}, "mean_bader_charge_e": -0.2, "work_function_eV": 4.33, "moment_of_the_cell_μB": 0.15, "largest_move_of_a_slab_atom_Å": 0.15, "structure_Å": "Co 0.01 2.28 1.20; C 0.80 1.11 2.73; C 0.99 2.51 2.99; C -0.31 3.12 3.07; C -1.29 2.12 2.83; C -0.61 0.87 2.62"}}, {"copies": 2, "per_nm²": 1.7, "each_further_copy_eV": {"rev-vdW-DF2": 4.3, "r²SCAN+rVV10": 5.04, "optB88-vdW": 4.29, "RPBE": 5.8, "range": "1.51 eV, 31% of their mean size (0.75 eV without RPBE)", "signs": "agree"}, "mean_of_all_copies_eV": {"rev-vdW-DF2": 4.29, "r²SCAN+rVV10": 5.03, "optB88-vdW": 4.29, "RPBE": 5.73}, "in_rev-vdW-DF2": {"copies_by_their_bonds": {"Co to 3 Co and 2 Si": 2}, "bonds_to_the_slab_Å": {"Co–Co": "2.61 to 2.75", "Co–Si": "2.21 to 2.23"}, "to_the_nearest_other_copy_Å": "4.06", "mean_bader_charge_e": -0.25, "work_function_eV": 4.11, "moment_of_the_cell_μB": 0.99, "largest_move_of_a_slab_atom_Å": 0.15, "structure_Å": "Co -0.01 2.28 1.21; C 0.81 1.16 2.76; C 0.89 2.57 3.03; C -0.44 3.09 3.07; C -1.34 2.03 2.80; C -0.58 0.82 2.61; Co 6.24 2.28 1.21; C 7.07 1.20 2.77; C 7.14 2.61 3.03; C 5.80 3.12 3.06; C 4.91 2.04 2.80; C 5.69 0.84 2.63"}}, {"copies": 3, "per_nm²": 2.6, "each_further_copy_eV": {"rev-vdW-DF2": 4.83, "r²SCAN+rVV10": 5.59, "optB88-vdW": 4.81, "RPBE": 6.63, "range": "1.82 eV, 33% of their mean size (0.78 eV without RPBE)", "signs": "agree"}, "mean_of_all_copies_eV": {"rev-vdW-DF2": 4.47, "r²SCAN+rVV10": 5.21, "optB88-vdW": 4.46, "RPBE": 6.03}, "in_rev-vdW-DF2": {"copies_by_their_bonds": {"Co to 3 Co and 2 Si": 1, "Co to 2 Co and 2 Si": 1, "C to 1 Co; Co to 3 Co and 2 Si": 1}, "bonds_to_the_slab_Å": {"Co–Co": "2.60 to 2.78", "Co–Si": "2.17 to 2.27", "C–Co": "2.35"}, "to_the_nearest_other_copy_Å": "3.31 to 3.37", "mean_bader_charge_e": -0.28, "work_function_eV": 4.04, "moment_of_the_cell_μB": 0.84, "largest_move_of_a_slab_atom_Å": 0.16, "structure_Å": "Co 1.42 7.01 1.30; C 1.31 5.49 2.72; C 2.45 6.29 2.96; C 2.01 7.63 3.18; C 0.58 7.65 3.10; C 0.14 6.32 2.81; Co 6.21 2.45 1.25; C 7.25 2.79 2.99; C 6.14 3.70 2.90; C 4.94 2.93 2.83; C 5.30 1.55 2.89; C 6.72 1.46 2.99; Co 0.00 2.21 1.22; C 0.71 0.77 2.56; C 0.86 2.08 3.11; C -0.45 2.66 3.23; C -1.39 1.73 2.72; C -0.68 0.55 2.29"}}, {"copies": 4, "per_nm²": 3.4, "each_further_copy_eV": {"rev-vdW-DF2": 4.91, "r²SCAN+rVV10": 5.58, "optB88-vdW": 4.9, "RPBE": 7.18, "range": "2.28 eV, 40% of their mean size (0.68 eV without RPBE)", "signs": "agree"}, "mean_of_all_copies_eV": {"rev-vdW-DF2": 4.58, "r²SCAN+rVV10": 5.31, "optB88-vdW": 4.57, "RPBE": 6.32}, "in_rev-vdW-DF2": {"copies_by_their_bonds": {"C to 1 Co; Co to 3 Co and 2 Si": 2, "Co to 2 Co and 2 Si": 2}, "bonds_to_the_slab_Å": {"Co–Co": "2.62 to 2.71", "Co–Si": "2.16 to 2.27", "C–Co": "2.25"}, "to_the_nearest_other_copy_Å": "3.27", "mean_bader_charge_e": -0.3, "work_function_eV": 4.04, "moment_of_the_cell_μB": 1.04, "largest_move_of_a_slab_atom_Å": 0.19, "structure_Å": "Co 6.22 8.42 1.27; C 7.09 8.17 3.18; C 5.76 8.65 3.36; C 4.88 7.73 2.75; C 5.65 6.66 2.19; C 7.03 6.93 2.48; Co -0.03 8.42 1.27; C 0.78 6.93 2.48; C 0.84 8.17 3.18; C -0.49 8.65 3.36; C -1.37 7.73 2.75; C -0.59 6.66 2.19; Co 6.20 2.47 1.28; C 7.27 2.31 3.04; C 6.58 3.56 3.02; C 5.18 3.29 2.93; C 5.01 1.88 2.89; C 6.30 1.27 2.98; Co -0.05 2.47 1.28; C -1.07 3.29 2.93; C -1.24 1.88 2.89; C 0.05 1.27 2.98; C 1.02 2.31 3.04; C 0.33 3.56 3.02"}}, {"copies": 5, "per_nm²": 4.3, "each_further_copy_eV": {"rev-vdW-DF2": 7.53, "r²SCAN+rVV10": 8.29, "optB88-vdW": 7.51, "RPBE": 10.2, "range": "2.69 eV, 32% of their mean size (0.78 eV without RPBE)", "signs": "agree"}, "mean_of_all_copies_eV": {"rev-vdW-DF2": 5.17, "r²SCAN+rVV10": 5.9, "optB88-vdW": 5.16, "RPBE": 7.09}, "in_rev-vdW-DF2": {"copies_by_their_bonds": {"Co to 2 Co and 2 Si": 2, "Co to 1 Co and 2 Si": 1, "Co to 3 Co and 2 Si": 1, "C to 1 Co; Co to 2 Co and 2 Si": 1}, "bonds_to_the_slab_Å": {"Co–Co": "2.54 to 2.79", "Co–Si": "2.16 to 2.38", "C–Co": "2.35"}, "to_the_nearest_other_copy_Å": "2.93 to 3.01", "mean_bader_charge_e": -0.28, "work_function_eV": 3.89, "moment_of_the_cell_μB": 0.43, "largest_move_of_a_slab_atom_Å": 0.17, "structure_Å": "Co 5.80 2.49 1.35; C 6.08 2.91 3.47; C 5.55 1.60 3.32; C 4.33 1.71 2.61; C 4.08 3.09 2.34; C 5.17 3.83 2.87; Co 1.40 7.07 1.38; C 2.04 7.14 3.46; C 1.74 5.82 3.06; C 0.38 5.80 2.64; C -0.15 7.13 2.77; C 0.88 7.95 3.27; Co 0.21 2.18 1.30; C 1.29 1.97 3.13; C 1.16 0.71 2.47; C -0.23 0.42 2.34; C -0.95 1.53 2.91; C -0.01 2.46 3.42; Co 6.08 8.55 1.34; C 5.38 9.61 3.01; C 4.39 8.77 2.42; C 4.83 7.41 2.56; C 6.05 7.42 3.28; C 6.41 8.76 3.52; Co 9.44 5.49 1.24; C 9.95 4.16 2.77; C 10.00 5.45 3.34; C 8.75 6.08 3.15; C 7.90 5.16 2.49; C 8.64 3.94 2.27"}}, {"copies": 6, "per_nm²": 5.1, "each_further_copy_eV": {"rev-vdW-DF2": 9.39, "r²SCAN+rVV10": 10.49, "optB88-vdW": 9.28, "RPBE": 11.46, "range": "2.18 eV, 21% of their mean size (1.21 eV without RPBE)", "signs": "agree"}, "mean_of_all_copies_eV": {"rev-vdW-DF2": 5.87, "r²SCAN+rVV10": 6.67, "optB88-vdW": 5.85, "RPBE": 7.82}, "in_rev-vdW-DF2": {"copies_by_their_bonds": {"C to 1 Co; Co to 3 Co and 2 Si; H to 1 Co": 3, "Co to 3 Co and 2 Si": 3}, "bonds_to_the_slab_Å": {"Co–Co": "2.56 to 2.80", "Co–Si": "2.16 to 2.25", "C–Co": "2.19 to 2.20", "H–Co": "1.78"}, "to_the_nearest_other_copy_Å": "2.84 to 2.87", "mean_bader_charge_e": -0.38, "work_function_eV": 4.02, "moment_of_the_cell_μB": 0.54, "largest_move_of_a_slab_atom_Å": 0.15, "structure_Å": "Co 0.02 2.26 1.30; C 0.84 0.74 2.55; C 0.84 1.86 3.42; C -0.47 2.35 3.53; C -1.32 1.54 2.73; C -0.50 0.52 2.12; Co 3.14 5.38 1.30; C 3.96 3.87 2.54; C 3.97 4.98 3.42; C 2.65 5.47 3.53; C 1.80 4.67 2.73; C 2.62 3.64 2.12; Co 6.27 8.51 1.30; C 7.09 6.99 2.54; C 7.09 8.10 3.42; C 5.78 8.60 3.53; C 4.93 7.79 2.73; C 5.75 6.77 2.12; Co 6.20 2.35 1.15; C 7.57 2.97 2.50; C 7.22 1.62 2.86; C 6.56 1.66 4.11; C 6.45 3.01 4.52; C 7.04 3.82 3.55; Co -3.18 5.48 1.15; C -1.80 6.10 2.50; C -2.15 4.75 2.86; C -2.81 4.78 4.11; C -2.92 6.13 4.52; C -2.34 6.94 3.56; Co 3.07 -0.77 1.16; C 4.44 -0.15 2.51; C 4.10 -1.50 2.86; C 3.43 -1.47 4.11; C 3.32 -0.12 4.53; C 3.91 0.69 3.56"}}], "denser_layers": "The search stopped once further copies bound over 3.5 eV more weakly than a lone one on PET-MAD. Beyond 5 in the cell further copies bind over 3.5 eV more weakly than a lone one in rev-vdW-DF2, so those rows are forced packings. A real layer may saturate well before that.", "whether_the_methods_agree_on_further_copies": {"margin_eV": 0.05, "on_each_member's_sign": {"agree": 6, "disagree": 0}, "on_each_pair's_order": {"agree": 13, "disagree": 0, "too_close_to_tell": 2}}, "doubts": ["Some of these results are doubtful; see the notes after them."], "notes_on_the_results": {"doubts": ["The layer of 1 has a moment, but r²SCAN+rVV10 would make the whole slab a magnet. So that method ran without spin, and its energy includes rev-vdW-DF2's change with spin, of -0.00 eV.", "The layer of 2 has a moment, but r²SCAN+rVV10 would make the whole slab a magnet. So that method ran without spin, and its energy includes rev-vdW-DF2's change with spin, of -0.02 eV.", "The layer of 3 has a moment, but r²SCAN+rVV10 would make the whole slab a magnet. So that method ran without spin, and its energy includes rev-vdW-DF2's change with spin, of -0.01 eV.", "The layer of 4 has a moment, but r²SCAN+rVV10 would make the whole slab a magnet. So that method ran without spin, and its energy includes rev-vdW-DF2's change with spin, of -0.02 eV.", "The layer of 4 has a moment in RPBE that differs from rev-vdW-DF2's by over 2 μB, so that energy may include the slab's own magnetism.", "The layer of 5 has a moment, but r²SCAN+rVV10 would make the whole slab a magnet. So that method ran without spin, and its energy includes rev-vdW-DF2's change with spin, of -0.00 eV.", "The layer of 6 has a moment, but r²SCAN+rVV10 would make the whole slab a magnet. So that method ran without spin, and its energy includes rev-vdW-DF2's change with spin, of -0.02 eV."]}, "run_times": ["a search for a fragment's layers with the learned potential PET-MAD (162 atoms): 3,521 s on 16 vCPUs (AMD EPYC).", "anneals by molecular dynamics, and relaxations with a learned potential, and not DFT, 6 runs (107 to 162 atoms): 50 to 138 s each on one shared H100.", "relaxations with a learned potential, and not DFT, 6 runs (107 to 162 atoms): 2 s each on one shared H100.", "rev-vdW-DF2 relaxation of a slab in our DFT code, 27 runs (96 to 162 atoms): 26 to 4,410 s each on 16 vCPUs (AMD EPYC, Intel Xeon).", "rev-vdW-DF2 single point on a slab in our DFT code, with a search for lower electronic states, 6 runs (107 to 162 atoms): 360 to 1,626 s each on 32 vCPUs (AMD EPYC, Intel Xeon).", "r²SCAN+rVV10 single point on a slab in our DFT code, with a search for lower electronic states, 7 runs (96 to 162 atoms): 166 to 577 s each on 16 vCPUs (AMD EPYC, Intel Xeon).", "rev-vdW-DF2 single point on a slab in our DFT code, with a search for lower electronic states, 8 runs (96 to 162 atoms): 18 to 381 s each on 16 vCPUs (AMD EPYC, Intel Xeon).", "optB88-vdW single point on a slab in our DFT code, with a search for lower electronic states, 6 runs (107 to 162 atoms): 647 to 1,192 s each on 32 vCPUs (AMD EPYC, Intel Xeon).", "RPBE single point on a slab in our DFT code, with a search for lower electronic states, 6 runs (107 to 162 atoms): 457 to 822 s each on 32 vCPUs (AMD EPYC, Intel Xeon).", "optB88-vdW single point on a slab in our DFT code, with a search for lower electronic states (96 atoms): 42 s on 16 vCPUs (AMD EPYC).", "RPBE single point on a slab in our DFT code, with a search for lower electronic states (96 atoms): 36 s on 16 vCPUs (AMD EPYC)."]}